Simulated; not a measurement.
{"material": "P4₂/mnm CrO₂(100) on C2/m NbSb₂(20-1)", "family": "joints between two conductors", "design": {"substrate": "NbSb2", "film": "CrO2", "fit": 1}, "method": "One abrupt interface between two stoichiometric slabs in vacuum, at 0 K, with the film strained to the substrate. Indices are on the axes of each space group's standard setting. Each crystal was relaxed beforehand in r²SCAN+rVV10 in VASP. The learned potential PET-MAD ranked its faces and endings, and with D3 chose the arrangement, and but for magnetic metals and some other magnets set the film's thinning and inner displacements and each slab's far face, which DFT holds as they are. r²SCAN+rVV10 in our DFT code (PAW, 480 eV, dipole correction) relaxed up to 6 Å on each side of the interface, and the same atoms of each slab alone, for up to three pairs of endings. The values are those of the pair with the highest work of separation less the cost of its two cuts, which is the potential's less what the bare slabs gain in DFT.", "check_against_measurements": {"summary": "The works were compared with published values for 30 pairs. The 6 pairs of solid elements, whose values rest on estimated surface energies, were 0.27 J/m² off (root mean square), but the 24 of a metal on a carbide, nitride or boride, mostly measured as liquid drops and then raised by 28% (the median by which the solid metals' calculated surface energies exceed their liquids' measured surface tensions), were 1.3 J/m² too high on average, and their differences hardly beat predicting none (1.15 against 1.26 J/m²). The work functions of 41 faces, nearly all of elements, were 0.31 eV off, and 0.11 eV too low on average. Works between other compounds, and the distance, are unchecked. About a fifth of the library was added after this comparison: most of its magnets, ordered alloys and semimetals, every crystal of over 24 atoms, and those with Pr, Nd or a noble gas.", "properties": {"work of separation": {"bar": "missed, with an error in a change of 1.18 J/m², against a bar of 0.45 and 1.44 for predicting no change", "least_change_taken_as_resolved": "1.45 J/m²"}, "contact potential": {"bar": "missed, with an error in a change of 0.41 eV, against a bar of 0.30 and 0.82 for predicting no change", "least_change_taken_as_resolved": "0.45 eV"}}}, "warnings": ["r²SCAN often makes a magnetic metal's moments too large, as it may CrO₂'s.", "Nothing tests how far the two crystals would react in time, or whether this interface could be grown. Other faces, endings or oxygen contents can give very different values."], "caution": "Some of these results are doubtful; see the notes after them.", "substrate": {"formula": "NbSb2", "space_group": "C2/m", "lattice_lengths_A": [10.262, 3.658, 8.371], "face": "(20-1)", "cells_in_the_ending": 1, "outer_planes_before_relaxing": "Sb, Sb at 0.3 Å, Nb at 1.0 Å, Nb at 2.1 Å", "on_the_relaxed_bare_face": "each element's outermost atom lies at a depth of 0.0 Å for Sb and 1.0 Å for Nb", "bare_work_function_eV": 4.82}, "film": {"formula": "CrO2", "space_group": "P4_2/mnm", "lattice_lengths_A": [4.406, 4.406, 2.914], "face": "(100)", "cells_in_the_ending": 1, "outer_planes_before_relaxing": "O, Cr at 0.9 Å, O at 1.7 Å, O at 2.2 Å", "on_the_relaxed_bare_face": "each element's outermost atom lies at a depth of 0.0 Å for O and 1.0 Å for Cr", "note": "The lattice lengths are the unstrained crystal's, and the bare levels the strained film's.", "bare_work_function_eV": 6.56}, "fit": "4 cells of CrO₂(100) on 2 of NbSb₂(20-1), with [012] along [010], in 53.4 Å² and 108 atoms; the film is strained by +4.2% and −0.2% in the plane and −2.2% along its normal", "values": {"work_of_separation_J_per_m2": 1.78, "shortest_distance_across_A": 1.85, "contact_potential_eV": 1.73}, "standard_errors": {}, "definitions": {"work_of_separation_J_per_m2": "The energy to part the interface into two relaxed slabs, with the film still strained.", "shortest_distance_across_A": "The shortest distance between an atom of the substrate and one of the film.", "contact_potential_eV": "The film's work function less the substrate's, on the bare faces that join."}, "search": ["the learned potential PET-MAD, with D3's dispersion, relaxed 32 placings, and has a work of separation of 0.94 J/m² for this one", "NbSb₂ ends, before relaxing and in one cell of its face, in Sb, Sb at 0.3 Å, Nb at 1.0 Å, Nb at 2.1 Å", "CrO₂ ends, before relaxing and in one cell of its face, in O, Cr at 0.9 Å, O at 1.7 Å, O at 2.2 Å", "the potential has no spin, and was given V in place of Cr", "in the search, magnetic CrO₂ kept its bulk's structure throughout"], "other_endings": [], "bonding": "shortest distance across 1.85 Å (O–Nb, the film's atom first); contacts within 1.17 times their covalent radii and 0.7 Å of both atoms' shortest: O–Nb 3.7 per nm² at 1.85–2.06 Å, O–Sb 3.7 per nm² at 1.97–1.99 Å", "magnetism": ["bulk CrO₂ is ferromagnetic, with 2.3 µB on Cr and 2.0 µB for each formula unit, which came lowest from 7 collinear starts in VASP's r²SCAN before it was relaxed, by 91 meV for each magnetic atom; longer and non-collinear orders weren't tried, and the real crystal's may differ", "in our DFT code's spheres, which differ from VASP's, its magnetic atoms nearest the interface have 1.7 to 2.2 µB on Cr, against 1.6 µB on Cr at the bare face; inside the slab they have 1.9 µB on Cr", "with spins started as in the bulk, the joined cell has 51.8 µB, and its parts 48.0"], "moments_of_the_structures_atoms_bohr_magnetons": [0.0, 0.0, 0.01, 0.0, -0.0, -0.0, 0.0, 0.0, 0.0, -0.0, -0.0, -0.0, -0.0, -0.0, 0.01, 0.01, -0.01, 0.0, 0.0, 0.0, -0.0, 0.0, -0.0, 0.0, 0.0, 0.0, 0.0, 0.0, -0.0, -0.0, -0.0, -0.0, 0.0, 0.02, 0.0, -0.02, -0.33, 1.97, -0.09, -0.11, 1.87, -0.13, -0.12, 1.88, -0.11, -0.1, 1.9, -0.1, -0.12, 1.96, -0.03, -0.08, 2.04, -0.01, -0.33, 1.97, -0.09, -0.11, 1.87, -0.13, -0.13, 1.88, -0.12, -0.11, 1.87, -0.11, -0.1, 1.87, -0.04, -0.03, 2.08, 0.02, -0.33, 1.97, -0.09, -0.11, 1.87, -0.13, -0.12, 1.88, -0.11, -0.11, 1.9, -0.09, -0.11, 1.99, -0.08, -0.07, 1.74, 0.01, -0.33, 1.97, -0.09, -0.11, 1.87, -0.13, -0.13, 1.88, -0.11, -0.11, 1.92, -0.1, -0.11, 2.02, -0.05, -0.06, 2.18, -0.05], "structure": {"cell_A": [[-7.316, 0.0, 0.0], [-1.829, -7.305, 0.0], [0.0, 0.0, 40.32]], "symbols": "Sb Sb Nb Nb Sb Sb Sb Sb Nb Nb Sb Sb Sb Sb Nb Nb Sb Sb Sb Sb Nb Nb Sb Sb Sb Sb Nb Nb Sb Sb Sb Sb Nb Nb Sb Sb O Cr O O Cr O O Cr O O Cr O O Cr O O Cr O O Cr O O Cr O O Cr O O Cr O O Cr O O Cr O O Cr O O Cr O O Cr O O Cr O O Cr O O Cr O O Cr O O Cr O O Cr O O Cr O O Cr O O Cr O", "substrate_atoms": 36, "positions_from_the_learned_potential_A": [[-5.49, -0.78, 6.54], [-5.49, -4.89, 6.79], [-3.67, -2.78, 7.61], [-5.49, -7.18, 8.71], [-3.66, -5.09, 9.26], [-5.49, -1.94, 9.64], [-3.66, -0.05, 11.62], [-3.66, -4.21, 11.94], [-5.49, -2.12, 12.57], [-3.66, -6.5, 13.73], [-5.49, -4.41, 14.36], [-3.66, -1.27, 14.68], [-3.62, -6.69, 16.73], [-5.4, -3.6, 17.02], [-3.7, -1.43, 17.61], [-5.38, -5.89, 18.85], [-3.86, -3.63, 19.69], [-5.6, -0.39, 19.51], [-1.83, -0.78, 6.54], [-1.83, -4.89, 6.79], [-7.32, -2.78, 7.61], [-1.83, -7.18, 8.71], [-7.32, -5.09, 9.26], [-1.83, -1.94, 9.64], [-7.32, -0.05, 11.62], [-7.32, -4.21, 11.94], [-1.83, -2.12, 12.57], [-7.32, -6.5, 13.73], [-1.83, -4.41, 14.36], [-7.32, -1.27, 14.68], [-7.33, -6.62, 16.69], [-1.93, -3.57, 17.04], [-7.28, -1.5, 17.55], [-2.04, -5.72, 19.02], [-7.31, -3.77, 19.31], [-1.75, -0.83, 19.64], [-5.04, -4.04, 33.78], [-5.64, -5.68, 32.93], [-3.96, -5.48, 32.08], [-6.47, -4.57, 31.62], [-5.87, -2.94, 30.77], [-4.81, -6.78, 29.92], [-5.04, -4.04, 29.47], [-5.64, -5.68, 28.62], [-3.96, -5.48, 27.77], [-6.47, -4.57, 27.31], [-5.87, -2.94, 26.46], [-4.81, -6.78, 25.61], [-5.04, -4.04, 25.16], [-5.64, -5.68, 24.31], [-3.96, -5.48, 23.46], [-6.47, -4.57, 23.01], [-5.87, -2.94, 22.16], [-4.81, -6.78, 21.3], [-7.33, -5.87, 33.78], [-6.1, -0.2, 32.93], [-4.42, -0.01, 32.08], [-8.76, -6.4, 31.62], [-8.16, -4.76, 30.77], [-5.27, -1.3, 29.92], [-7.33, -5.87, 29.47], [-6.1, -0.2, 28.62], [-4.42, -0.01, 27.77], [-8.76, -6.4, 27.31], [-8.16, -4.76, 26.46], [-5.27, -1.3, 25.61], [-7.33, -5.87, 25.16], [-6.1, -0.2, 24.31], [-4.42, -0.01, 23.46], [-8.76, -6.4, 23.01], [-8.16, -4.76, 22.16], [-5.27, -1.3, 21.3], [-0.47, -0.39, 33.78], [-1.07, -2.02, 32.93], [-6.7, -1.83, 32.08], [-1.9, -0.92, 31.62], [-3.13, -6.59, 30.77], [-7.56, -3.13, 29.92], [-0.47, -0.39, 29.47], [-1.07, -2.02, 28.62], [-6.7, -1.83, 27.77], [-1.9, -0.92, 27.31], [-3.13, -6.59, 26.46], [-7.56, -3.13, 25.61], [-0.47, -0.39, 25.16], [-1.07, -2.02, 24.31], [-6.7, -1.83, 23.46], [-1.9, -0.92, 23.01], [-3.13, -6.59, 22.16], [-7.56, -3.13, 21.3], [-2.76, -2.22, 33.78], [-3.36, -3.85, 32.93], [-1.67, -3.66, 32.08], [-4.19, -2.74, 31.62], [-3.59, -1.11, 30.77], [-2.53, -4.96, 29.92], [-2.76, -2.22, 29.47], [-3.36, -3.85, 28.62], [-1.67, -3.66, 27.77], [-4.19, -2.74, 27.31], [-3.59, -1.11, 26.46], [-2.53, -4.96, 25.61], [-2.76, -2.22, 25.16], [-3.36, -3.85, 24.31], [-1.67, -3.66, 23.46], [-4.19, -2.74, 23.01], [-3.59, -1.11, 22.16], [-2.53, -4.96, 21.3]], "relaxed_positions_A": [[-5.49, -0.78, 6.54], [-5.49, -4.89, 6.79], [-3.67, -2.78, 7.61], [-5.49, -7.18, 8.71], [-3.66, -5.09, 9.26], [-5.49, -1.94, 9.64], [-3.66, -0.05, 11.62], [-3.66, -4.21, 11.94], [-5.49, -2.12, 12.57], [-3.66, -6.5, 13.73], [-5.49, -4.41, 14.36], [-3.66, -1.27, 14.68], [-3.66, -6.69, 16.77], [-5.42, -3.59, 17.09], [-3.68, -1.42, 17.59], [-5.37, -5.9, 19.31], [-3.73, -3.54, 19.62], [-5.57, -0.57, 19.5], [-1.83, -0.78, 6.54], [-1.83, -4.89, 6.79], [-7.32, -2.78, 7.61], [-1.83, -7.18, 8.71], [-7.32, -5.09, 9.26], [-1.83, -1.94, 9.64], [-7.32, -0.05, 11.62], [-7.32, -4.21, 11.94], [-1.83, -2.12, 12.57], [-7.32, -6.5, 13.73], [-1.83, -4.41, 14.36], [-7.32, -1.27, 14.68], [-7.36, -6.65, 16.71], [-1.94, -3.59, 17.07], [-7.35, -1.5, 17.59], [-1.98, -5.76, 19.04], [-7.33, -3.69, 19.42], [-1.8, -0.91, 19.7], [-5.1, -3.73, 33.95], [-5.7, -5.37, 33.1], [-4.02, -5.17, 32.25], [-6.53, -4.26, 31.8], [-5.93, -2.63, 30.95], [-4.87, -6.47, 30.1], [-5.1, -3.73, 29.64], [-5.7, -5.37, 28.79], [-4.02, -5.17, 27.94], [-6.53, -4.26, 27.49], [-5.93, -2.65, 26.66], [-4.84, -6.51, 25.75], [-5.08, -3.77, 25.35], [-5.71, -5.38, 24.55], [-4.05, -5.07, 23.44], [-6.55, -4.27, 23.25], [-5.97, -2.62, 22.5], [-5.22, -6.31, 21.11], [-7.38, -5.56, 33.95], [-6.16, 0.11, 33.1], [-4.47, 0.31, 32.25], [-8.82, -6.09, 31.8], [-8.22, -4.45, 30.95], [-5.33, -0.99, 30.1], [-7.38, -5.56, 29.64], [-6.16, 0.11, 28.79], [-4.47, 0.31, 27.94], [-8.82, -6.09, 27.49], [-8.22, -4.47, 26.66], [-5.31, -1.05, 25.77], [-7.36, -5.63, 25.41], [-6.15, 0.07, 24.59], [-4.54, 0.37, 23.59], [-8.87, -6.09, 23.33], [-8.22, -4.53, 22.51], [-5.34, -1.17, 21.36], [-0.53, -0.08, 33.95], [-1.13, -1.71, 33.1], [-6.76, -1.52, 32.25], [-1.96, -0.61, 31.8], [-3.19, -6.28, 30.95], [-7.61, -2.82, 30.1], [-0.53, -0.08, 29.64], [-1.13, -1.71, 28.79], [-6.76, -1.52, 27.94], [-1.96, -0.61, 27.49], [-3.19, -6.29, 26.66], [-7.6, -2.88, 25.75], [-0.52, -0.15, 25.39], [-1.12, -1.74, 24.53], [-6.81, -1.49, 23.6], [-1.96, -0.51, 23.07], [-3.16, -6.25, 22.49], [-7.49, -3.13, 21.33], [-2.81, -1.91, 33.95], [-3.41, -3.54, 33.1], [-1.73, -3.35, 32.25], [-4.24, -2.43, 31.8], [-3.64, -0.8, 30.95], [-2.58, -4.64, 30.1], [-2.81, -1.91, 29.64], [-3.41, -3.54, 28.79], [-1.73, -3.35, 27.94], [-4.24, -2.43, 27.49], [-3.64, -0.81, 26.66], [-2.57, -4.69, 25.74], [-2.8, -1.92, 25.33], [-3.4, -3.53, 24.51], [-1.77, -3.29, 23.51], [-4.22, -2.4, 23.12], [-3.73, -0.72, 22.38], [-2.12, -5.5, 21.07]], "largest_force_eV_per_A": 0.071}, "notes_on_the_results": {"warnings": ["NbSb₂ has few states at its Fermi level, which its faces, strain or doping can therefore move, and it's calculated without spin–orbit coupling.", "The crystals have begun to react or mix, and the values include that. These atoms have lost at least half of their shortest bonds to their own crystal, and are bonded to the other: 1 O of CrO₂ (from Cr to Nb)."]}, "run_times": ["structure search with the learned potential PET-MAD and D3 (108 atoms): 150 s on 16 vCPUs (AMD EPYC).", "r²SCAN+rVV10 relaxation of a slab in our DFT code, 4 runs (36 to 108 atoms): 63 to 1,328 s each on 16 vCPUs (AMD EPYC, Intel Xeon).", "r²SCAN+rVV10 single point of a slab in our DFT code (108 atoms): 1,196 s on 60 vCPUs (Intel Xeon).", "r²SCAN+rVV10 single point of a slab in our DFT code, 2 runs (36 to 72 atoms): 74 to 284 s each on 16 vCPUs (AMD EPYC)."]}